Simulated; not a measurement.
{"formula": "LaMnInTe3", "space_group": "Pnma", "property": "effective masses", "method": {"name": "r²SCAN+rVV10 without spin–orbit coupling or phonons, as the bare bands' conductivity masses, averaged over each edge's carriers at 300 K", "program": "The DFT code and BoltzTraP2 26.3.1", "known_error": "We have no test on magnets, whose masses depend strongly on the functional."}, "notes": ["A carrier's mass is the harmonic mean over directions.", "The distance to the next band is the least at one k-point, among the states within 0.1 eV of the edge.", "The masses are averaged over magnetic domains.", "Spin–orbit coupling on its heavy atoms can change the masses markedly.", "The moments are held in their order, which a real crystal may have lost at 300 K. Another order, even of nearly the same energy, can halve or double a heavy mass.", "The remaining notes are on the crystal's structure and ground state.", "Without a U, the gap in r²SCAN+rVV10 of a compound with moments on an open d shell can be several times too narrow.", "r²SCAN+rVV10 can choose the wrong magnetic order, or give one to a crystal that really has none."], "structure": {"cell": {"a": 12.809, "b": 4.604, "c": 13.02}, "sites": [["La", "4c", 0.0136, 0.25, 0.1821], ["Mn", "4c", 0.26, 0.25, 0.8051], ["In", "4c", 0.1749, 0.25, 0.4994], ["Te", "4c", 0.1074, 0.25, 0.9453], ["Te", "4c", 0.2745, 0.25, 0.1966], ["Te", "4c", 0.4632, 0.25, 0.8587]], "relaxed_in": "r²SCAN+rVV10", "starting_structure": "a calculated one from the Open Quantum Materials Database"}, "values": {"electron_mass_mₑ": 2.9, "electron_masses_by_direction_mₑ": {"along a": 2.4, "along c": 2.8, "along b": 4.2}, "electron_density_of_states_mass_mₑ": 3.4, "effective_density_of_conduction_states_at_300_K_per_cm3": 1.6e+20, "distance_to_the_next_conduction_band_of_its_spin_eV": 0.0, "hole_mass_mₑ": 1.7, "hole_masses_by_direction_mₑ": {"along b": 1.0, "along a": 2.3, "along c": 2.5}, "hole_density_of_states_mass_mₑ": 2.1, "effective_density_of_valence_states_at_300_K_per_cm3": 7.6e+19, "distance_to_the_next_valence_band_of_its_spin_eV": 0.0}, "ground_state": {"method": "r²SCAN+rVV10", "program": "dft", "energy_above_hull_meV_per_atom": 79, "magnetic_order": "antiferromagnetic"}, "notes_on_the_results": {"notes": ["The magnetic cell is twice as large as the crystal's primitive cell. That folds the bands, so the next band can be the same one, brought from another wavevector."]}, "run_times": {"this_property": ["r²SCAN+rVV10 single point with band energies, 10 runs (48 atoms, 24 k-points, spin-polarised): from 61 s (bands at 2 k-points) to 11 min (bands at 160 k-points) on 16 vCPUs, summing to 70 min.", "BoltzTraP2, band interpolation and Boltzmann transport (48 atoms, 32 bands, 450 irreducible k-points): 9 s on 4 vCPUs (AMD EPYC).", "Together these used 19 vCPU-hours."]}}